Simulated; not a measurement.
{"material": "PbTiO₃/La₀.₅Y₀.₅ScO₃ on La₀.₅Y₀.₅ScO₃(001)", "family": "junctions of perovskite oxides", "design": {"substrate": "La0.5Y0.5ScO3", "face": "001", "first": "PbTiO3", "second": "La0.5Y0.5ScO3"}, "junction": "PbTiO₃/La₀.₅Y₀.₅ScO₃ on La₀.₅Y₀.₅ScO₃(001)", "structure": "perovskite", "substrate": "La₀.₅Y₀.₅ScO₃", "face": "(001)", "method": {"program": "dft", "version": "0.2.0 for most permittivities and relaxations of superlattices", "settings": "PAW at 520 eV. Each layer is relaxed in r²SCAN as a strained bulk crystal. Its band edges are those of a dielectric-dependent hybrid, which is PBE0 with its share of exact exchange set once to the inverse of the layer's electronic permittivity in r²SCAN. r²SCAN adds the shifts from a finer k-mesh and from spin–orbit coupling. The potentials at the atoms of an r²SCAN superlattice line up the two layers, whose middles are held while the interfaces relax, and the barriers are the mean of its two interfaces'."}, "check_against_measurements": {"summary": "The barrier for holes was compared with five measured junctions (Schafranek et al., 2011; Treske et al., 2015; Baniecki et al., 2017; Kim et al., 2019; Hoffmann et al., 2026), which are too few for a verdict. Two of the five are photoemission values that their authors think 0.3 and 0.4 eV too small, and two more junctions were left out since laboratories disagree. Its mean error was 0.58 eV in a value, more than the measured values' mean size of 0.34 eV, and 0.43 eV in a change between two junctions, which beats predicting no change (0.73 eV) only through one of the five. Two barriers calculated as 1.1 eV were measured as 0.16 and 0.30 eV, and one calculated as −0.54 eV as 0.15 eV. HSE06, which hadn't been chosen beforehand, did better on the same five, with 0.37 eV in a value and 0.16 eV in a change. The barrier for electrons did worse than predicting no change, with a mean error of 1.2 eV on six junctions, whose values were derived from valence offsets and gaps, or from tunnelling fits that their authors call underestimates (Kim et al., 2017 and 2019; Cho et al., 2021). Alloys and the gaps are unchecked.", "properties": {"barrier for holes": {"bar": "missed, with too few cases, an error in a change of 0.43 eV, against a bar of 0.35 and 0.73 for predicting no change, and an error in a value of 0.58 eV, against a bar of 0.17", "least_change_taken_as_resolved": "0.75 eV"}}, "failed": {"barrier for electrons": "an error in a change of 0.83 eV, against a bar of 0.13 and 0.27 for predicting no change"}}, "warnings": "An alloy is one small ordered cell, the interfaces are undoped, and the atoms don't vibrate. Whether a layer could be grown, or would relax its strain, separate or take another structure, is untested. Each bulk layer keeps a centre of inversion, so a ferroelectric is calculated unpolarised. The superlattice's free planes can polarise. In five junctions with a titanate, barring their moves in the plane changed the r²SCAN line-up by up to 0.05 eV. Relaxed in the DFT code's r²SCAN, eleven alloys' lattice constants lay from 0.1% below to 0.8% above the interpolated ones, so an alloy's strains can be out by that much. Two B cations in equal amounts are in rock-salt order, whose gap may be far from a random alloy's. The layers share an AO plane at one interface and a BO₂ plane at the other, and the barriers are the mean of the two. Those planes leave no charge even where the cations' valences differ, so any electron gas is left out.", "definitions": "The barrier for electrons is the second layer's conduction edge less the first's, and that for holes is the first's valence edge less the second's. Of the four methods, the last is the result, and the only one that the check against measurements speaks of. The substrate only sets the lattice in the plane. Strain is positive under tension, against a lattice that in an alloy is interpolated linearly between calculated ones.", "barriers_from_the_first_layer_into_the_second_eV": {"r²SCAN": {"electrons": 2.331, "holes": 0.477}, "HSE06": {"electrons": 2.5, "holes": 0.789}, "dielectric-dependent hybrid": {"electrons": 2.79, "holes": 1.15}, "that hybrid with spin–orbit coupling": {"electrons": 2.83, "holes": 1.126}}, "calculated_alignment": "straddling (type I)", "layers": [{"material": "PbTiO₃", "is_an_ordered_model_of_an_alloy": false, "strains_along_the_cell_vectors_in_the_plane_percent": [1.6, 1.6], "principal_strains_in_the_plane_percent": [1.6, 1.6], "strain_along_the_growth_percent": -1.34, "mean_bonds_A": {"Ti–O": 1.984}, "mean_B_O_B_angles_degrees": {"in the plane": 173.4, "across the plane": 171.2}, "electronic_permittivity_r2scan": 7.62, "share_of_exact_exchange": 0.131, "orbitals_of_the_edges_r2scan": {"valence": {"O 2p": 0.74, "Pb 6s": 0.258}, "conduction": {"Ti 3d": 0.997}}, "gap_eV": {"r²SCAN": 1.753, "HSE06": 2.572, "dielectric-dependent hybrid": 2.385, "that hybrid with spin–orbit coupling": 2.358}, "structure_before_relaxing_A": {"symbols": ["O", "O", "O", "O", "O", "O", "O", "O", "O", "O", "O", "O", "Ti", "Ti", "Ti", "Ti", "Pb", "Pb", "Pb", "Pb"], "cell": [[5.653, 0.0, 0.0], [0.0, 5.653, 0.0], [0.0, 0.0, 7.794431]], "positions": [[1.271925, 1.554575, -0.194853], [4.098425, 1.271925, 0.194853], [1.554575, 4.381075, -0.194853], [4.381075, 4.098425, 0.194853], [0.282661, 0.0, 1.948608], [2.543839, 2.8265, 1.948608], [1.271925, 1.554575, 4.092069], [4.098425, 1.271925, 3.702363], [1.554575, 4.381075, 4.092069], [4.381075, 4.098425, 3.702363], [-0.282661, 0.0, 5.845823], [3.109161, 2.8265, 5.845823], [0.0, 0.0, 0.0], [2.8265, 2.8265, 0.0], [0.0, 0.0, 3.897216], [2.8265, 2.8265, 3.897216], [2.8265, 0.0, 1.948608], [0.0, 2.8265, 1.948608], [2.8265, 0.0, 5.845823], [0.0, 2.8265, 5.845823]]}, "structure_after_relaxing_A": {"symbols": ["O", "O", "O", "O", "O", "O", "O", "O", "O", "O", "O", "O", "Ti", "Ti", "Ti", "Ti", "Pb", "Pb", "Pb", "Pb"], "cell": [[5.653, 0.0, 0.0], [0.0, 5.653, 0.0], [0.0, 0.0, 7.763567]], "positions": [[1.412478, 1.414015, 7.648471], [4.238978, 1.412485, 0.115096], [1.414022, 4.240515, 7.648471], [4.240522, 4.238985, 0.115096], [0.149557, -1.5e-05, 1.940892], [2.676943, 2.826485, 1.940892], [1.412478, 1.414015, 3.99688], [4.238978, 1.412485, 3.766688], [1.414022, 4.240515, 3.99688], [4.240522, 4.238985, 3.766688], [5.503443, 1.5e-05, 5.822676], [2.976057, 2.826515, 5.822676], [0.0, 0.0, 0.0], [2.8265, 2.8265, 0.0], [-0.0, 0.0, 3.881784], [2.8265, 2.8265, 3.881784], [2.848543, 0.000165, 1.940892], [-0.022043, 2.826665, 1.940892], [2.804457, -0.000165, 5.822676], [0.022043, 2.826335, 5.822676]]}}, {"material": "La₀.₅Y₀.₅ScO₃", "is_an_ordered_model_of_an_alloy": true, "strains_along_the_cell_vectors_in_the_plane_percent": [0.0, 0.0], "principal_strains_in_the_plane_percent": [0.0, 0.0], "strain_along_the_growth_percent": 0.28, "mean_bonds_A": {"Sc–O": 2.104}, "mean_B_O_B_angles_degrees": {"in the plane": 145.0, "across the plane": 142.2}, "electronic_permittivity_r2scan": 4.5, "share_of_exact_exchange": 0.222, "orbitals_of_the_edges_r2scan": {"valence": {"O 2p": 0.952, "La 5p": 0.012, "La 5d": 0.012, "Y 4d": 0.015}, "conduction": {"O 2p": 0.038, "Sc 3d": 0.688, "La 5d": 0.098, "La 4f": 0.153, "Y 4d": 0.023}}, "gap_eV": {"r²SCAN": 4.562, "HSE06": 5.861, "dielectric-dependent hybrid": 6.325, "that hybrid with spin–orbit coupling": 6.313}, "structure_before_relaxing_A": {"symbols": ["O", "O", "O", "O", "O", "O", "O", "O", "O", "O", "O", "O", "Sc", "Sc", "Sc", "Sc", "La", "Y", "La", "Y"], "cell": [[5.653, 0.0, 0.0], [0.0, 5.653, 0.0], [0.0, 0.0, 7.995]], "positions": [[1.271925, 1.554575, -0.199864], [4.098425, 1.271925, 0.199864], [1.554575, 4.381075, -0.199864], [4.381075, 4.098425, 0.199864], [0.282666, 0.0, 1.99875], [2.543834, 2.8265, 1.99875], [1.271925, 1.554575, 4.197364], [4.098425, 1.271925, 3.797636], [1.554575, 4.381075, 4.197364], [4.381075, 4.098425, 3.797636], [-0.282666, 0.0, 5.99625], [3.109166, 2.8265, 5.99625], [0.0, 0.0, 0.0], [2.8265, 2.8265, 0.0], [0.0, 0.0, 3.9975], [2.8265, 2.8265, 3.9975], [2.8265, 0.0, 1.99875], [0.0, 2.8265, 1.99875], [2.8265, 0.0, 5.99625], [0.0, 2.8265, 5.99625]]}, "structure_after_relaxing_A": {"symbols": ["O", "O", "O", "O", "O", "O", "O", "O", "O", "O", "O", "O", "Sc", "Sc", "Sc", "Sc", "La", "Y", "La", "Y"], "cell": [[5.653, 0.0, 0.0], [0.0, 5.653, 0.0], [0.0, 0.0, 8.017185]], "positions": [[1.106468, 1.728675, 7.497198], [3.967529, 1.140489, 0.43482], [1.685471, 4.512511, 7.582365], [4.546532, 3.924325, 0.519987], [0.558162, 0.320063, 2.004296], [2.11517, 2.987919, 2.004296], [1.106468, 1.728675, 4.52858], [3.967529, 1.140489, 3.573772], [1.685471, 4.512511, 4.443413], [4.546532, 3.924325, 3.488605], [5.094838, -0.320063, 6.012889], [3.53783, 2.665081, 6.012889], [-0.0, -0.0, 0.0], [2.8265, 2.8265, 0.0], [-0.0, -0.0, 4.008592], [2.8265, 2.8265, 4.008592], [2.876827, -0.260937, 2.004296], [-0.089984, 2.540312, 2.004296], [2.776173, 0.260937, 6.012889], [0.089984, 3.112688, 6.012889]]}}], "superlattice": {"thicknesses_A": {"La₀.₅Y₀.₅ScO₃": 22.0, "PbTiO₃": 25.2}, "atoms_held": [1, 3, 6, 8, 11, 14, 17, 20, 23, 26, 29, 31, 34, 36, 39, 42, 45, 48, 51, 53, 56, 59, 63, 66, 70, 73, 76, 79, 82, 85, 89, 92, 95, 98, 102, 105, 108, 111, 115, 118], "structure_before_relaxing_A": {"symbols": ["O", "O", "O", "O", "O", "O", "O", "O", "O", "O", "O", "O", "O", "O", "O", "O", "O", "O", "O", "O", "O", "O", "O", "O", "O", "O", "O", "O", "O", "O", "O", "O", "O", "Sc", "Sc", "Sc", "Sc", "Sc", "Sc", "Sc", "Sc", "Sc", "Sc", "Sc", "La", "La", "La", "Y", "Y", "Y", "La", "La", "Y", "Y", "Y", "O", "O", "O", "O", "O", "O", "O", "O", "O", "O", "O", "O", "O", "O", "O", "O", "O", "O", "O", "O", "O", "O", "O", "O", "O", "O", "O", "O", "O", "O", "O", "O", "O", "O", "O", "O", "O", "O", "O", "Ti", "Ti", "Ti", "Ti", "Ti", "Ti", "Ti", "Ti", "Ti", "Ti", "Ti", "Ti", "Ti", "Pb", "Pb", "Pb", "Pb", "Pb", "Pb", "Pb", "Pb", "Pb", "Pb", "Pb", "Pb", "Pb"], "cell": [[5.653, 0.0, 0.0], [0.0, 5.653, 0.0], [0.0, 0.0, 47.278852]], "positions": [[1.106468, 1.728675, 46.758865], [1.106468, 1.728675, 7.497198], [1.106468, 1.728675, 15.514383], [3.967529, 1.140489, 8.452005], [3.967529, 1.140489, 16.46919], [1.685471, 4.512511, 46.844032], [1.685471, 4.512511, 7.582365], [1.685471, 4.512511, 15.59955], [4.546532, 3.924325, 8.537172], [4.546532, 3.924325, 16.554357], [0.558162, 0.320063, 2.004296], [0.558162, 0.320063, 10.021481], [0.558162, 0.320063, 18.038666], [2.11517, 2.987919, 2.004296], [2.11517, 2.987919, 10.021481], [2.11517, 2.987919, 18.038666], [1.106468, 1.728675, 4.52858], [1.106468, 1.728675, 12.545765], [1.106468, 1.728675, 20.56295], [3.967529, 1.140489, 3.573772], [3.967529, 1.140489, 11.590957], [3.967529, 1.140489, 19.608142], [1.685471, 4.512511, 4.443413], [1.685471, 4.512511, 12.460598], [1.685471, 4.512511, 20.477783], [4.546532, 3.924325, 3.488605], [4.546532, 3.924325, 11.50579], [4.546532, 3.924325, 19.522975], [5.094838, 5.332937, 6.012889], [5.094838, 5.332937, 14.030074], [3.53783, 2.665081, 6.012889], [3.53783, 2.665081, 14.030074], [3.53783, 2.665081, 22.047259], [-0.0, -0.0, 0.0], [-0.0, -0.0, 8.017185], [-0.0, -0.0, 16.03437], [2.8265, 2.8265, 8.017185], [2.8265, 2.8265, 16.03437], [-0.0, -0.0, 4.008592], [-0.0, -0.0, 12.025777], [-0.0, -0.0, 20.042962], [2.8265, 2.8265, 4.008592], [2.8265, 2.8265, 12.025777], [2.8265, 2.8265, 20.042962], [2.876827, 5.392063, 2.004296], [2.876827, 5.392063, 10.021481], [2.876827, 5.392063, 18.038666], [5.563016, 2.540312, 2.004296], [5.563016, 2.540312, 10.021481], [5.563016, 2.540312, 18.038666], [2.776173, 0.260937, 6.012889], [2.776173, 0.260937, 14.030074], [0.089984, 3.112688, 6.012889], [0.089984, 3.112688, 14.030074], [0.089984, 3.112688, 22.047259], [1.412478, 1.414015, 23.873054], [1.412478, 1.414015, 31.636621], [1.412478, 1.414015, 39.400188], [4.238978, 1.412485, 24.103246], [4.238978, 1.412485, 31.866813], [4.238978, 1.412485, 39.63038], [4.238978, 1.412485, 0.115096], [1.414022, 4.240515, 23.873054], [1.414022, 4.240515, 31.636621], [1.414022, 4.240515, 39.400188], [4.240522, 4.238985, 24.103246], [4.240522, 4.238985, 31.866813], [4.240522, 4.238985, 39.63038], [4.240522, 4.238985, 0.115096], [0.149557, 5.652985, 25.929042], [0.149557, 5.652985, 33.692609], [0.149557, 5.652985, 41.456176], [2.676943, 2.826485, 25.929042], [2.676943, 2.826485, 33.692609], [2.676943, 2.826485, 41.456176], [1.412478, 1.414015, 27.98503], [1.412478, 1.414015, 35.748597], [1.412478, 1.414015, 43.512164], [4.238978, 1.412485, 27.754838], [4.238978, 1.412485, 35.518405], [4.238978, 1.412485, 43.281972], [1.414022, 4.240515, 27.98503], [1.414022, 4.240515, 35.748597], [1.414022, 4.240515, 43.512164], [4.240522, 4.238985, 27.754838], [4.240522, 4.238985, 35.518405], [4.240522, 4.238985, 43.281972], [5.503443, 1.5e-05, 22.047259], [5.503443, 1.5e-05, 29.810826], [5.503443, 1.5e-05, 37.574393], [5.503443, 1.5e-05, 45.33796], [2.976057, 2.826515, 29.810826], [2.976057, 2.826515, 37.574393], [2.976057, 2.826515, 45.33796], [-0.0, -0.0, 23.98815], [-0.0, -0.0, 31.751717], [-0.0, -0.0, 39.515284], [2.8265, 2.8265, 23.98815], [2.8265, 2.8265, 31.751717], [2.8265, 2.8265, 39.515284], [2.8265, 2.8265, -0.0], [-0.0, -0.0, 27.869934], [-0.0, -0.0, 35.633501], [-0.0, -0.0, 43.397068], [2.8265, 2.8265, 27.869934], [2.8265, 2.8265, 35.633501], [2.8265, 2.8265, 43.397068], [2.848543, 0.000165, 25.929042], [2.848543, 0.000165, 33.692609], [2.848543, 0.000165, 41.456176], [5.630957, 2.826665, 25.929042], [5.630957, 2.826665, 33.692609], [5.630957, 2.826665, 41.456176], [2.804457, 5.652835, 22.047259], [2.804457, 5.652835, 29.810826], [2.804457, 5.652835, 37.574393], [2.804457, 5.652835, 45.33796], [0.022043, 2.826335, 29.810826], [0.022043, 2.826335, 37.574393], [0.022043, 2.826335, 45.33796]]}, "structure_after_relaxing_A": {"symbols": ["O", "O", "O", "O", "O", "O", "O", "O", "O", "O", "O", "O", "O", "O", "O", "O", "O", "O", "O", "O", "O", "O", "O", "O", "O", "O", "O", "O", "O", "O", "O", "O", "O", "Sc", "Sc", "Sc", "Sc", "Sc", "Sc", "Sc", "Sc", "Sc", "Sc", "Sc", "La", "La", "La", "Y", "Y", "Y", "La", "La", "Y", "Y", "Y", "O", "O", "O", "O", "O", "O", "O", "O", "O", "O", "O", "O", "O", "O", "O", "O", "O", "O", "O", "O", "O", "O", "O", "O", "O", "O", "O", "O", "O", "O", "O", "O", "O", "O", "O", "O", "O", "O", "O", "Ti", "Ti", "Ti", "Ti", "Ti", "Ti", "Ti", "Ti", "Ti", "Ti", "Ti", "Ti", "Ti", "Pb", "Pb", "Pb", "Pb", "Pb", "Pb", "Pb", "Pb", "Pb", "Pb", "Pb", "Pb", "Pb"], "cell": [[5.653, 0.0, 0.0], [0.0, 5.653, 0.0], [0.0, 0.0, 47.278852]], "positions": [[1.22766, 1.707985, 47.187137], [1.106468, 1.728675, 7.497198], [1.105417, 1.721435, 15.497381], [3.967529, 1.140489, 8.452005], [3.946451, 1.132758, 16.453785], [1.728799, 4.466465, 47.204707], [1.685471, 4.512511, 7.582365], [1.672731, 4.510936, 15.598955], [4.546532, 3.924325, 8.537172], [4.525839, 3.932871, 16.5927], [0.489892, 0.284823, 2.056462], [0.558162, 0.320063, 10.021481], [0.545461, 0.334304, 18.039626], [2.197058, 2.93576, 2.02142], [2.11517, 2.987919, 10.021481], [2.094318, 2.985386, 18.034403], [1.110597, 1.735569, 4.530725], [1.106468, 1.728675, 12.545765], [1.000585, 1.797168, 20.520079], [3.962055, 1.134606, 3.611338], [3.967529, 1.140489, 11.590957], [3.975484, 1.21043, 19.53295], [1.708003, 4.526254, 4.420818], [1.685471, 4.512511, 12.460598], [1.589805, 4.476772, 20.423118], [4.566075, 3.908461, 3.509088], [4.546532, 3.924325, 11.50579], [4.490351, 3.966475, 19.604113], [5.094229, 5.32491, 6.026122], [5.094838, 5.332937, 14.030074], [3.541992, 2.666836, 6.025281], [3.53783, 2.665081, 14.030074], [3.418665, 2.789621, 22.068871], [0.008764, -0.090143, 0.078057], [0.0, 0.0, 8.017185], [-0.010609, 0.010051, 16.036524], [2.8265, 2.8265, 8.017185], [2.812538, 2.823795, 16.036909], [-0.010933, -0.004061, 4.037074], [0.0, 0.0, 12.025777], [-0.025833, 0.039994, 20.024544], [2.853762, 2.831336, 4.038584], [2.8265, 2.8265, 12.025777], [2.7576, 2.806771, 20.029627], [2.849617, 5.418635, 2.020014], [2.876827, 5.392063, 10.021481], [2.85801, 5.392691, 18.03601], [5.561529, 2.526666, 1.995908], [5.563016, 2.540312, 10.021481], [5.525779, 2.561125, 18.097629], [2.774784, 0.26243, 6.019387], [2.776173, 0.260937, 14.030074], [0.091445, 3.107269, 6.019775], [0.089984, 3.112688, 14.030074], [0.056549, 3.170227, 22.016788], [1.163054, 1.552292, 23.600271], [1.412478, 1.414015, 31.636621], [1.410399, 1.496585, 39.404443], [4.10391, 1.260608, 24.151061], [4.238978, 1.412485, 31.866813], [4.241523, 1.486495, 39.609565], [4.036537, 1.348376, 0.480696], [1.516051, 4.218181, 23.654488], [1.414022, 4.240515, 31.636621], [1.413328, 4.322936, 39.409696], [4.37266, 4.06702, 24.159812], [4.240522, 4.238985, 31.866813], [4.232069, 4.314438, 39.606119], [4.404751, 3.996793, 0.549488], [0.209711, 5.551871, 25.888525], [0.149557, 5.652985, 33.692609], [0.138444, 5.784111, 41.455915], [2.636424, 2.703286, 25.898744], [2.676943, 2.826485, 33.692609], [2.68485, 2.955613, 41.46409], [1.42861, 1.322806, 27.975497], [1.412478, 1.414015, 35.748597], [1.403396, 1.529292, 43.511973], [4.238126, 1.323286, 27.739317], [4.238978, 1.412485, 35.518405], [4.244417, 1.51367, 43.279576], [1.414165, 4.153892, 27.96876], [1.414022, 4.240515, 35.748597], [1.424826, 4.3462, 43.521172], [4.25204, 4.160926, 27.738098], [4.240522, 4.238985, 35.518405], [4.220762, 4.325804, 43.295771], [5.271871, -0.234246, 22.103796], [5.509097, -0.08876, 29.799013], [5.503443, 1.5e-05, 37.574393], [5.463404, 0.152234, 45.298926], [2.977457, 2.737508, 29.799386], [2.976057, 2.826515, 37.574393], [3.028271, 2.923084, 45.393971], [-0.072824, 0.19953, 23.923711], [0.0, 0.0, 31.751717], [-0.020171, -0.131797, 39.514536], [2.931575, 2.985542, 23.901063], [2.8265, 2.8265, 31.751717], [2.832104, 2.694844, 39.517121], [2.736211, 2.761751, 0.103069], [0.017379, 0.148785, 27.845502], [0.0, 0.0, 35.633501], [-0.034994, -0.14645, 43.411874], [2.845689, 2.979927, 27.839954], [2.8265, 2.8265, 35.633501], [2.835943, 2.685145, 43.422854], [2.837193, 0.251641, 25.977612], [2.848543, 0.000165, 33.692609], [2.781901, -0.263739, 41.447389], [5.730851, 3.082127, 25.931054], [5.630957, 2.826665, 33.692609], [5.66214, 2.563467, 41.449488], [2.711284, 5.820296, 22.006527], [2.830246, 5.855271, 29.828343], [2.804457, 5.652835, 37.574393], [2.771225, 5.426288, 45.290631], [0.024099, 3.027799, 29.821268], [0.022043, 2.826335, 37.574393], [-0.022838, 2.595631, 45.30493]]}}, "run_times": ["r²SCAN relaxation of a strained layer in the DFT code, 4 runs (20 atoms): 26 to 99 s each on 16 vCPUs (AMD EPYC).", "r²SCAN bands and permittivity of a strained layer in the DFT code, 2 runs (20 atoms): 58 to 88 s each on 16 vCPUs (AMD EPYC).", "r²SCAN, HSE06, dielectric-dependent hybrid and spin–orbit levels of a strained layer in the DFT code, 2 runs (20 atoms): 122 to 155 s each on 16 vCPUs (AMD EPYC).", "r²SCAN relaxation of the superlattice (120 atoms): 316 s on 16 vCPUs (AMD EPYC)."]}